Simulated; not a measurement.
{"formula": "BaZn3(BO3)2F2", "space_group": "P-3", "property": "orbital make-up of the electronic states", "method": {"name": "r²SCAN, with Löwdin's projections of the states", "program": "our DFT code", "known_error": "In our tests on 61 crystals, our DFT code and VASP agreed within 0.05 eV on a centre and 1 point on a share nine times in ten, but another choice of orbitals often changes a share by 10 to 60% of itself, and typically moves a centre by 0.1 eV, or by 0.3 for an early metal's d and 0.7 for a metal's p."}, "notes": ["Our DFT code projects the states on free atoms' orbitals, made orthogonal by Löwdin's method, and our own script averages over energy, so counts and shares are approximate.", "A shell's centre is the mean energy of the middle 80% of its filled states, over all its element's atoms, and its marks are the means around their 10% and 90% points. Its count includes its share of the bonds, so a formally empty shell has one too.", "What a shell has below the lowest energy that is counted, as in the 2s bands of N, O and F, is left out, so its count can be short.", "In our tests against measurement (in arXiv:1505.05245 and arXiv:2007.11150), r²SCAN put the d states of Zn and Cd 1.6 to 3.2 eV too high.", "Energies are from the valence-band top, and states are counted down to −12 eV, or −17 for Ba 5p and Zn 3d. A shell may have gaps between its marks, so its centre is a mean and needn't be a level. Weight in a distant band can pull a mark far out, and the centre too.", "The shares of the highest filled and the lowest empty state are means over any states that are degenerate with them. Those within 0.3 eV can differ, since a flatter band nearby can outweigh that state.", "The empty d shell of Ba is projected on for the shares, and not for the counts.", "The d shell of Ba is wide enough to take in part of the neighbours' states, so its weight in the filled states can be too high.", "These states are calculated without spin–orbit coupling, which would split Ba 5p.", "The remaining notes are on the crystal's structure and ground state.", "The gap in r²SCAN is typically 20 to 30% too narrow, by our tests."], "caution": "Some of these results are doubtful; see the notes after them.", "values": {"filled_shells": {"Ba 5p": {"electrons_per_atom": 6.0, "centre_eV": -10.45, "lower_mark_eV": -10.5, "upper_mark_eV": -9.8}, "Zn 3d": {"electrons_per_atom": 9.9, "centre_eV": -3.99, "lower_mark_eV": -5.4, "upper_mark_eV": -1.8}, "B 2p": {"electrons_per_atom": 1.0, "centre_eV": -4.57, "lower_mark_eV": -6.2, "upper_mark_eV": -2.2}, "O 2p": {"electrons_per_atom": 5.1, "centre_eV": -3.0, "lower_mark_eV": -6.3, "upper_mark_eV": -0.5}, "F 2p": {"electrons_per_atom": 5.8, "centre_eV": -2.8, "lower_mark_eV": -4.7, "upper_mark_eV": -1.6}}, "shares_within_0.3_eV_of_the_valence_band_top_percent": {"O 2p": 77, "Zn 3d": 18, "F 2p": 2, "the rest": 3}, "shares_within_0.3_eV_of_the_conduction_band_bottom_percent": {"O 2p": 5, "F 2p": 1, "the rest": 94}, "shares_of_the_highest_filled_state_percent": {"O 2p": 80, "Zn 3d": 16, "F 2p": 2, "the rest": 2}, "shares_of_the_lowest_empty_state_percent": {"O 2p": 3, "the rest": 96}}, "structure": {"cell": {"a": 4.89, "c": 7.695}, "sites": [["Ba", "1a", 0, 0, 0], ["Zn", "1b", 0, 0, 0.5], ["Zn", "2d", "1/3", "2/3", 0.289], ["B", "2d", "1/3", "2/3", 0.6718], ["O", "6g", 0.0721, 0.3683, 0.67], ["F", "2d", "1/3", "2/3", 0.0318]], "relaxed_in": "r²SCAN", "starting_structure": "a calculated one from the Open Quantum Materials Database"}, "ground_state": {"method": "r²SCAN", "program": "our DFT code", "energy_above_hull_meV_per_atom": 12, "magnetic_order": "none"}, "notes_on_the_results": {"notes": ["The highest energy at which Ba 5p holds most of the states is −10.25 eV, and the next band begins 3.20 eV above that.", "The rest of the states lies in shells that aren't named, such as most elements' outer s, or in no orbital, as between the atoms. At the conduction-band bottom it is so large that the named shells are a poor description. Most metals' empty p shells aren't projected on, so their neighbours' counts and shares take in part of that weight."]}, "run_times": {"this_property": ["Our DFT code, r²SCAN single point with density of states, 2 runs (14 atoms, 144 k-points, 1,352-point k-mesh for the density of states): 16 to 22 s each on 16 vCPUs (AMD EPYC).", "Of these, the runs added for the analysis of the shells (methods run: r²SCAN) used 4.3 vCPU-minutes.", "Of these, the runs added for the analysis of the band edges (methods run: r²SCAN) used 5.9 vCPU-minutes.", "A calculation may also rest on runs that weren't added for it."]}}